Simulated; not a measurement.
{"formula": "TiCuSn4", "space_group": "P4/mcc", "property": "electric field gradients and quadrupole couplings", "method": {"name": "r²SCAN", "program": "dft", "known_error": "In our tests on 74 crystals, none a known magnet or with a U, 83 quadrupole couplings lay typically 10% from the measured ones, but small ones can be far off, and in four salts with nearly degenerate d orbitals Fe's Mössbauer splittings were mostly 1.6 to 3 times too large."}, "notes": ["The gradients are for atoms at rest. Vzz is the tensor's principal value of largest size. A coupling is the size of eQVzz/h, for the isotope's tabulated quadrupole moment Q (Stone, IAEA, INDC(NDS)-0833, 2021).", "Spin–orbit coupling is left out, which can move the gradients at and beside Sn. In our tests it moved some heavy elements' by next to nothing, and Bi's in Bi₂Se₃ by over half.", "The gradients are those of the magnetic state, whose order, uneven filling of the orbitals or slight distortion can give a site a gradient or an asymmetry that the structure's symmetry forbids. Where it makes a site's atoms differ, the largest is given. An NQR line leaves out the hyperfine field of that order, which would split it.", "The remaining notes are on the crystal's structure and ground state.", "r²SCAN puts grey tin, the reference for Sn, about 0.1 eV per atom too far below white tin, the metal (against the real difference in Mehl et al., arXiv:2010.07168). So a metal's formation energy can be about 0.1 eV too high for each Sn atom, as our fit to measured intermetallics also finds, with a wide scatter. That changes its energy above the hull only where elemental Sn is a competing phase.", "r²SCAN can give a metal moments that are too large, or that the real one lacks, and can choose the wrong order."], "caution": "Some of these results are doubtful; see the notes after them.", "values": {"sites": {"Ti": {"Vzz_1e21_V_per_m2": -1.78, "asymmetry": 0.0, "isotope": "49Ti", "quadrupole_coupling_size_MHz": 10.7, "highest_NQR_line_MHz": 2.28}, "Cu": {"Vzz_1e21_V_per_m2": -0.92, "asymmetry": 0.0, "Vzz_axis": "along c (towards a neighbouring Cu)", "isotope": "63Cu", "quadrupole_coupling_size_MHz": 4.88, "highest_NQR_line_MHz": 2.44}, "Sn": {"Vzz_1e21_V_per_m2": -17.7, "asymmetry": 0.28}}}, "structure": {"cell": {"a": 6.799, "c": 5.516}, "sites": [["Ti", "2a", 0, 0, 0.25], ["Cu", "2c", 0.5, 0.5, 0.25], ["Sn", "8m", 0.1623, 0.3432, 0]], "relaxed_in": "r²SCAN", "starting_structure": "a calculated one from the Alexandria database"}, "ground_state": {"method": "r²SCAN", "program": "dft", "energy_above_hull_meV_per_atom": 147, "magnetic_order": "ferromagnetic"}, "notes_on_the_results": {"notes": ["By Löwdin's projections, Cu's d orbitals hold 9.73 electrons, and dxy + dx²−y² − (dxz + dyz)/2 − dz² is −0.02, with z along the axis of Vzz. These counts move charge from anions to cations, so they compare only between sites with like neighbours, and to about 0.03 electron. A positive imbalance makes Vzz more positive, but uneven p orbitals, which aren't counted, often outweigh it.", "At Ti and Sn, a coarser mesh of k-points may change the gradient by up to a quarter, or by 0.04 × 10²¹ V/m² where it is small."]}, "run_times": {"this_property": ["r²SCAN single point with electric field gradients, 2 runs (12 atoms, spin-polarised): 29 s (350 k-points) and 41 s (768 k-points) on 16 vCPUs (AMD EPYC).", "r²SCAN single point (12 atoms, 384 k-points, spin-polarised): 30 s on 16 vCPUs (AMD EPYC).", "Together these used 27 vCPU-minutes."]}}